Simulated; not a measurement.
{"formula": "PdPtCu2", "space_group": "Cmmm", "property": "optical response and colour of a metal", "method": {"name": "r²SCAN", "program": "dft", "known_error": "In our tests on 21 metals, its reflectance near 633 nm missed the measured one by 4 percentage points in the median, but by 19 to 28 in copper, TiN and AuAl₂, and in an earlier test by 38 in VN."}, "notes": ["The spectrum is that of independent particles, without local fields or spin–orbit coupling. The free electrons' damping isn't calculated, but taken as 0.1 eV. The transitions between bands are smeared by 0.1 eV, and their lifetimes, which would smooth peaks and dips, are left out.", "A reflectance is a flat surface's at normal incidence, and the colour is that of its mirror reflection in daylight. They and ε are means over polarisations. The film is free-standing and has that mean ε, and the sunlight is AM1.5G. The sphere is far smaller than the wavelength, and a value for a range is a mean over photon energy.", "r²SCAN puts the filled d bands of Cu too high, so any transitions from them begin too low, in a true metal by some tenths of an eV.", "The lowest plasmon is taken as the first energy at which ε₁ rises through zero with an ε₂ under 2, or under 5 if that zero is sharp."], "values": {"unscreened_plasma_energy_of_free_electrons_eV": 6.29, "least_unscreened_plasma_energy_over_polarisations_eV": 5.81, "polarisation_of_plasmon_and_onset": "along c", "lowest_plasmon_eV": null, "interband_onset_eV": null, "reflectance_percent": {"450 nm": 55, "550 nm": 59, "633 nm": 66, "650 nm": 66}, "permittivity_at_633_nm": {"ε1": -11, "ε2": 16}, "interband_ε2": {"0.5 eV": 60, "0.75 eV": 41, "1 eV": 32, "1.25 eV": 24, "1.5 eV": 21, "2 eV": 15, "3 eV": 12, "5 eV": 5.3}, "plasmonic_quality_−ε1/ε2_at_633_nm": 0.66, "colour_CIELAB": {"L*": 82, "a*": 4, "b*": 4, "C*": 6}, "sunlight_absorbed_by_an_opaque_piece_percent": 31, "daylight_through_a_10_nm_film_percent": 29, "width_of_hyperbolic_range_eV": 0.0, "absorption_of_a_small_sphere_in_water_um2_per_um3": {"400 to 700 nm": 19, "700 to 1350 nm": 4.2}, "mean_interband_ε2_from_800_to_2500_nm": 33}, "structure": {"cell": {"a": 5.541, "b": 7.003, "c": 2.753}, "sites": [["Pd", "2a", 0, 0, 0], ["Pt", "2b", 0.5, 0, 0], ["Cu", "4f", 0.25, 0.25, 0.5]], "relaxed_in": "r²SCAN", "starting_structure": "a calculated one from the Alexandria database"}, "ground_state": {"method": "r²SCAN", "program": "dft", "energy_above_hull_meV_per_atom": 10, "magnetic_order": "none"}, "notes_on_the_results": {"notes": ["The free electrons' plasma energy is 6.29 eV (5.8 along a, 6.0 along b and 7.0 along c). The plasmon is given for light polarised along c, where the crystal conducts best. That polarisation's ε₁ first rises through zero at 7.14 eV, but with an ε₂ of 3.4 that is too damped to count as a plasmon. With such a loss a zero counts only if its width is under a fifth of its energy, and this one's width is 7.07 eV. That polarisation has no plasmon up to 24 eV.", "For light polarised along c, the ε₂ of the transitions between bands is already over 1 at 0.3 eV, the lowest energy that is looked at, so no onset is given.", "At 633 nm, depending on the polarisation, it reflects 63% along a, 69% along b and 65% along c, a contrast of 6 points.", "The absorption of a small sphere of it in water has no strong, clear peak between 0.5 and 5 eV, but rises to 77 μm² per μm³ by 5 eV. The sphere's plasmon needs ε₁ near −3.5 and a small ε₂.", "From 6.87 eV to 7.13 eV, ε₁ is negative for one polarisation and positive for another. But to count as hyperbolic it has to be larger in size than ε₂ in both, and no such range is 0.05 eV wide. Within that stretch it comes nearest at 7.01 eV, where ε is 0.11 + 3.5i along a, 0.08 + 3.4i along b and −0.12 + 3.4i along c."]}, "run_times": {"this_property": ["r²SCAN single point with independent-particle optics (4 atoms, 1,056 k-points, 264-point k-mesh for the optics, 67 bands, k·p interpolation between the k-points): 76 s on 4 vCPUs (AMD EPYC)."]}}